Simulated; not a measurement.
{"formula": "BaIrB", "space_group": "P4/nmm", "property": "Mössbauer parameters", "of": {"nucleus": "193Ir"}, "method": {"name": "r²SCAN+rVV10", "program": "dft", "known_error": "These runs use the DFT code's usual PAW data, as the ground state did."}, "notes": ["The hyperfine field rests on the calculated magnetic order, leaves out its orbital and dipolar parts, which can be as large, and isn't given as a value. It has hardly been tested at this nucleus, and may be several times off.", "Spin–orbit coupling is left out, which can move the gradients at and beside Ir. In our tests it moved some heavy elements' by next to nothing, and Bi's in Bi₂Se₃ by over half.", "The gradients are those of the magnetic state, whose order, uneven filling of the orbitals or slight distortion can give a site a gradient or an asymmetry that the structure's symmetry forbids.", "The line was fitted to shifts from −2.26 to +0.26 mm/s, so one outside that range may be further off."], "caution": "The crystal's structure or ground state is in some doubt; see the notes after the results.", "structure": {"origin_choice": 2, "cell": {"a": 3.929, "c": 9.631}, "sites": [["Ba", "2c", 0.25, 0.25, 0.286], ["Ir", "2a", 0.75, 0.25, 0], ["B", "2c", 0.25, 0.25, 0.9152]], "relaxed_in": "r²SCAN+rVV10", "starting_structure": "a calculated one from the Alexandria database"}, "values": {"sites": {"Ir": {"isomer_shift_mm_per_s": 0.35, "quadrupole_splitting_mm_per_s": 5.33, "Vzz_1e21_V_per_m2": 34.6, "asymmetry": 0, "Vzz_axis": "along c", "contact_hyperfine_field_T": null}}}, "ground_state": {"method": "r²SCAN+rVV10", "program": "dft", "energy_above_hull_meV_per_atom": 23, "magnetic_order": "antiferromagnetic"}, "notes_on_the_results": {"notes": ["The parameters are for atoms at rest. Velocities are for the γ ray of 73 keV. The splitting has the sign of eQVzz, for the ground level's tabulated quadrupole moment Q of +751 mb (Stone, IAEA, INDC(NDS)-0833, 2021).", "At Ir the calculation gives a contact hyperfine field of zero.", "The isomer shift is against Ir metal, from the density at the nucleus by a straight line that is fitted to the measured shifts of 7 sites. So few sites make the known error itself unsure, and five of them are complex ions, which we calculated in salts of our own choice.", "The remaining notes are on the crystal's structure and ground state.", "The crystal lies 23 meV per atom above another structure of this formula, one built by analogy with a form of CaIrB, in space group Cmce.", "Only some starts reach its moments, and DFT often gives such a metal moments that the real one lacks, so this one's may not be real."]}, "run_times": {"this_property": ["r²SCAN+rVV10 single point with electric field gradients (6 atoms, 2,700 k-points, spin-polarised): 3.1 min on 4 vCPUs (Intel Xeon).", "r²SCAN+rVV10 single point with electric field gradients on a coarser k-mesh as a check (6 atoms, 1,280 k-points, spin-polarised): 3.3 min on 4 vCPUs (Intel Xeon).", "Together these used 26 vCPU-minutes."]}}